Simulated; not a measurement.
{"formula": "TaRhGe", "space_group": "Pnma", "property": "Bader charges", "method": {"name": "r²SCAN, with Bader's analysis of the density", "program": "our DFT code", "known_error": "In our tests on over 100 crystals, our DFT code's and VASP's mean charges of an element differed by 0.01 e in the median, and by about 0.3 e at most, in perchlorates, where our DFT code's match a calculation with all the electrons."}, "notes": ["A Bader charge is not an oxidation state: in a salt it's usually smaller, and in an alloy it also counts how the atoms share the space.", "Our own script averages the atoms' charges, and gives any maximum of the density on a bond between two like atoms of a non-metal or metalloid to those atoms.", "Electrons between the atoms, as in an electride, count as an atom's unless the density has a maximum there.", "The values leave out spin–orbit coupling.", "The remaining notes are on the crystal's structure and ground state.", "A real form can lie above another if it is made at high pressure or temperature. DFT can also misrank two forms, as r²SCAN puts rutile above anatase, and hcp Co above bcc."], "values": {"mean_charges_e": {"Ta": 1.32, "Rh": -0.84, "Ge": -0.47}, "mean_basin_volumes_Å3": {"Ta": 14.4, "Rh": 16.6, "Ge": 14.6}}, "structure": {"cell": {"a": 6.432, "b": 3.827, "c": 7.426}, "sites": [["Ta", "4c", 0.0279, 0.25, 0.1777], ["Rh", "4c", 0.1436, 0.25, 0.5632], ["Ge", "4c", 0.26, 0.25, 0.8759]], "relaxed_in": "r²SCAN", "starting_structure": "a calculated one from the Materials Project"}, "ground_state": {"method": "r²SCAN", "program": "our DFT code", "energy_above_hull_meV_per_atom": 27, "magnetic_order": "none"}, "notes_on_the_results": {"notes": ["The remaining notes are on the crystal's structure and ground state.", "The crystal lies 27 meV per atom above another structure of this formula, one built by analogy with a form of TaRhSn, in space group F-43m."]}, "run_times": {"this_property": ["Our DFT code, r²SCAN single point with Bader charges (12 atoms, 480 k-points): 55 s on 4 vCPUs (AMD EPYC)."]}}